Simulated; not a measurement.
{"formula": "CaMg3Sn2", "space_group": "C2/m", "property": "band gap", "method": {"name": "HSE06, without phonons or spin–orbit coupling", "program": "dft", "known_error": "In our tests HSE06 closed several narrow gaps, of up to 0.3 eV, and an optical one of 0.75 eV. A zero can also be false where the real crystal has a lower symmetry."}, "structure": {"cell": {"a": 18.779, "b": 4.509, "c": 11.457, "beta": 104.35}, "sites": [["Ca", "2a", 0, 0, 0], ["Ca", "4i", 0.1516, 0, 0.7003], ["Mg", "2d", 0, 0.5, 0.5], ["Mg", "4i", 0.0413, 0, 0.3467], ["Mg", "4i", 0.2125, 0, 0.3899], ["Mg", "4i", 0.3222, 0, 0.027], ["Mg", "4i", 0.3798, 0, 0.7907], ["Sn", "4i", 0.1974, 0, 0.1365], ["Sn", "4i", 0.3575, 0, 0.5263], ["Sn", "4i", 0.4622, 0, 0.2041]], "relaxed_in": "r²SCAN", "starting_structure": "a calculated one from the Alexandria database"}, "values": {"band_gap_eV": 0.0, "band_gap_with_spin_orbit_eV": null}, "ground_state": {"method": "r²SCAN", "program": "dft", "energy_above_hull_meV_per_atom": 89, "band_gap_eV": 0.0, "band_gap_with_spin_orbit_eV": 0.0, "magnetic_order": "none"}, "notes_on_the_results": {"notes": ["HSE06 with spin–orbit coupling wasn't run, since so plain a metal would have no gap with it either."]}, "run_times": {"this_property": ["HSE06 single point with band energies (18 atoms, 36 k-points, bands at 12 k-points): 51 s on 32 vCPUs (Intel Xeon)."]}}